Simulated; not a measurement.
{"material": "amorphous Al₅₅Si₃₇Ti₈ oxide", "family": "amorphous high-κ oxides", "design": {"base": "Al", "second": "Ti", "second_percent": 8, "third": "Si", "third_percent": 37, "fourth": null, "fourth_percent": 0, "nitrogen": 0}, "nominal_atomic_percent": {"Al": 20.18, "O": 63.3, "Si": 13.58, "Ti": 2.94}, "method": "The learned potential PET-MAD-S 1.6 cooled 6 melts of about 100 atoms (starting temperature 4000 to 4300 K) at 87 to 94 K/ps, with its pressure corrected to DFT's, to 45% of their starting temperature, and then to 300 K in a few ps. r²SCAN+rVV10 then relaxed each glass's atoms and volume at 0 K. Springs kept the hot anions from pairing. So fast a quench leaves more disorder than a real glass has, and the composition may really crystallise or unmix. VASP then calculated the cells in r²SCAN+rVV10 at one k-point, without spin. A cell counts as relaxed if no force is over 0.15 eV/Å. A learned potential proposes how the ions follow a strain or a field, and directions in which it slides are pinned. That can leave one cell's modulus a fifth too high. The moduli are Voigt's averages, an upper bound. Neighbours are counted within 1.32 times the cation's usual distance to its three nearest anions, and their means are over the cations. The mean bond length averages each kind of bond's median. The formation energy is from the elements' crystals and molecules, whose runs had their own cutoff and k-meshes, with no correction. The electrons' responses are plain r²SCAN's. The spectrum is of independent electrons on a finer mesh, with the empty bands raised by HSE06's shift. Tauc's line is fitted where α is 30,000 to 100,000 per cm, and no gap is given where it ends well below the cells' lowest transitions. The index is at 633 nm, from ε∞ in a finite field, with that spectrum's dispersion.", "check_against_measurements": {"summary": "Against measurements on dense films and bulk glasses of oxides and oxynitrides, this method's mean error, and its root-mean-square error in a change, were: density 1% low and 5% (45 cases); Young's modulus 18% low and 21% (29 cases); index 1% high and 3% (34 cases); dielectric constant κ 3% low and 37% (76 cases); Tauc gap 13% low and 23% (31 cases, and 1 with no value). Over amorphous materials of all sorts, they were 1% high and 2% for 50 bond lengths, and 1% high and 13% for 53 coordination numbers. No formation energy or thermal conductivity was compared.", "properties": {"density": {"bar": "met", "least_change_taken_as_resolved": "12%"}, "Young's modulus": {"bar": "missed, with an error in a change of 21% (23% among films), against a bar of 11% and 64% for predicting no change", "least_change_taken_as_resolved": "26%"}, "refractive index": {"bar": "missed, with an error in a change of 4.1% among films, against a bar of 3.5% and 19% for predicting no change", "least_change_taken_as_resolved": "7%"}, "dielectric constant κ": {"bar": "missed, with an error in a change of 37% (45% among films), against a bar of 15% and 90% for predicting no change", "least_change_taken_as_resolved": "57%"}, "Tauc gap": {"bar": "missed, with an error in a change of 23%, against a bar of 9% and 39% for predicting no change", "least_change_taken_as_resolved": "26%"}, "mean bond length": {"bar": "missed, with an error in a change of 2.7% among films, against a bar of 2% and 22% for predicting no change", "least_change_taken_as_resolved": "4%"}, "mean coordination number": {"bar": "missed, with an error in a change of 13% (15% among films), against a bar of 10% and 69% for predicting no change", "least_change_taken_as_resolved": "17%"}}}, "density_g_per_cm3": {"mean": 2.814, "standard_error": 0.042, "cells": 6}, "youngs_modulus_gpa": {"mean": 100.856, "standard_error": 5.232, "cells": 6}, "refractive_index": {"mean": 1.653, "standard_error": 0.01, "cells": 4}, "static_dielectric_constant": {"mean": 7.18, "standard_error": 0.14, "cells": 4}, "tauc_gap_ev": {"mean": 4.386, "standard_error": 0.175, "cells": 4}, "mean_coordination": {"mean": 4.342, "standard_error": 0.041, "cells": 6}, "mean_bond_length_angstrom": {"mean": 1.754, "standard_error": 0.005, "cells": 6}, "formation_energy_ev_per_atom": {"mean": -3.08, "standard_error": 0.005, "cells": 6}, "reuss_lower_bound_on_youngs_modulus_gpa": 88.026, "neighbours": {"Al": {"O": {"number": 4.425, "median_distance_angstrom": 1.798}}, "O": {"Al": {"number": 1.405, "median_distance_angstrom": 1.798}, "Si": {"number": 0.865, "median_distance_angstrom": 1.629}, "Ti": {"number": 0.246, "median_distance_angstrom": 1.935}}, "Si": {"O": {"number": 4.037, "median_distance_angstrom": 1.629}}, "Ti": {"O": {"number": 5.167, "median_distance_angstrom": 1.935}}}, "spectrum": {"note": "Near and below the gap it includes the defect states that so fast a quench leaves.", "photon_energy_ev": [3.4, 3.9, 4.4, 4.9, 5.4, 5.9, 6.4, 6.9, 7.4], "epsilon_2": [0.001, 0.003, 0.027, 0.095, 0.264, 0.54, 0.693, 0.825, 0.75]}, "notes_on_the_results": {"remarks": ["HSE06's highest filled and lowest empty levels at Γ, which may be a defect's, lie 4.06, 4.44, 4.56, 3.18 eV apart in the cells. It puts the six levels on each side of the gap 1.34 eV further apart, on average, than r²SCAN does.", "Tauc's line is fitted to the cells' mean r²SCAN spectrum of independent electrons, raised by that much, where α is 30,000 to 100,000 cm⁻¹. α first reaches 10,000 cm⁻¹ at 4.75 eV and 100,000 cm⁻¹ at 6.05 eV.", "The cells' own indices are 1.665, 1.672, 1.626, 1.649, and those cells' mean density is 2.853 g/cm³."]}, "run_times": ["melt and quench on the learned potential PET-MAD-S 1.6 (with VASP's single points, to correct its pressure), 6 runs (98 to 101 atoms): 2,735 to 3,035 s each on 4 vCPUs (Intel Xeon).", "r²SCAN+rVV10 relaxation in VASP, 6 runs (98 to 101 atoms): 186 to 714 s each on 16 vCPUs (AMD EPYC, Intel Xeon).", "r²SCAN response to a field in VASP, 4 runs (98 to 101 atoms): 686 to 3,001 s each on 16 vCPUs (AMD EPYC, Intel Xeon).", "r²SCAN+rVV10 force constants in VASP, 4 runs (98 to 101 atoms): 502 to 2,577 s each on 16 vCPUs (AMD EPYC, Intel Xeon).", "r²SCAN+rVV10 elastic constants in VASP, 6 runs (98 to 101 atoms): 934 to 1,396 s each on 16 vCPUs (AMD EPYC, Intel Xeon).", "HSE06 levels in VASP, 4 runs (98 to 101 atoms): 120 to 285 s each on 16 vCPUs (AMD EPYC, Intel Xeon).", "r²SCAN optical spectrum in VASP, 4 runs (98 to 101 atoms): 298 to 675 s each on 16 vCPUs (AMD EPYC, Intel Xeon)."]}